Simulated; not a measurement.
{"formula": "Tl2CeNpO6", "space_group": "Fm-3m", "property": "magnetic ground state among collinear orders", "method": {"name": "r²SCAN", "program": "dft", "known_error": "On compounds of Ce, Yb and the actinides in our tests, it told rightly whether a magnet has a net moment or is an antiferromagnet in 29 of 41, and gave moments to 30 of 43 that have no magnetic order."}, "notes": ["The moments are spins alone, and a site's is that within a sphere whose radius is about 0.4 of its atom's shortest bond.", "The values with spin–orbit coupling rest on a further run, with no atom moved and the spins started along c. All the others leave it out. A small change in an actinide's spin doesn't show that the coupling matters little.", "A partly filled 5f shell has several states in r²SCAN, and a calculation can end in one that is up to 0.1 eV per atom above the lowest, with another gap and another ranking of the magnetic orders.", "The moments on neptunium are the spins alone, without the orbital moment, which opposes the spin and is usually as large or larger. The real moments on neptunium, and their order, may be quite different, or they may vanish.", "r²SCAN puts the filled 5f levels of neptunium too high and the empty ones too low, so the real gap may be much wider than r²SCAN's, as it was by 1.5 to 2 eV in our tests of three dioxides.", "With spin–orbit coupling a gap in r²SCAN is usually too narrow, so it needn't be nearer the real one than the gap without."], "caution": "Some of these results are doubtful; see the notes after them.", "structure": {"cell": {"a": 8.665}, "sites": [["Tl", "8c", 0.25, 0.25, 0.25], ["Ce", "4a", 0, 0, 0], ["Np", "4b", 0.5, 0.5, 0.5], ["O", "24e", 0.2608, 0, 0]], "relaxed_in": "r²SCAN", "starting_structure": "a calculated one from the Alexandria database"}, "values": {"magnetic_order": "antiferromagnetic", "kind_of_order_is_decided_in_this_method": true, "net_moment_μB_per_formula_unit": 0.0, "site_moments_μB": {"Np": [1.03, -1.03], "O": [0.04, -0.04]}, "with_spin_orbit": {"sizes_of_spin_moments_μB": {"Np": 0.95}}, "without_it_on_the_same_k_points": {"sizes_of_spin_moments_μB": {"Np": 1.03}}, "list_of_orders": [{"order": "the ground state's order (spins opposed in half of the Np–Np pairs at 6.13 Å)", "energy_meV_per_magnetic_atom": -0.8}, {"order": "spins opposed in 2/3 of the Np–Np pairs at 6.13 Å", "energy_meV_per_magnetic_atom": -0.4}, {"order": "parallel spins", "energy_meV_per_magnetic_atom": 0}, {"order": "no moments", "energy_meV_per_magnetic_atom": 642}]}, "ground_state": {"method": "r²SCAN", "program": "dft", "energy_above_hull_meV_per_atom": 56}, "notes_on_the_results": {"notes": ["By their coarse meshes of k-points, the list's energies can be several meV off.", "The lowest orders that were compared lie within 1 meV per magnetic atom of each other, so in this method the crystal would order only below about 10 K, if at all, unless other pairs of spins couple more strongly.", "Spins are opposed in half of the Np–Np pairs at 6.13 Å and in all at 8.66 Å. The spins form alternating (111) layers, 5.0 Å apart. With its spins parallel, the net moment is 1.00 μB per formula unit, which counts the spin outside the spheres too.", "This is the lowest state found from four collinear starts. The list's distances and energies, per Np, are from rougher runs with fewer k-points, on the structure relaxed from parallel spins. With the full k-points, and relaxed only where that promised a gain, this state lies 0.8 meV per Np below parallel spins. Relaxing this order promised next to no gain, so its structure is the one to which the parallel start relaxed. In the list, the state at +642 is a metal."]}}